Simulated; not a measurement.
{"material": "amorphous Hf₄₀Ta₃₅Si₂₅ oxide", "nominal_atomic_percent": {"Hf": 12.6, "O": 68.5, "Si": 7.87, "Ta": 11.02}, "how_its_cells_were_made": "The learned potential PET-MAD-S 1.6 cooled 6 melts of about 100 atoms (starting temperature 4200 to 4500 K) at 93 to 99 K/ps, with its pressure corrected to DFT's, to 45% of their starting temperature, and then to 300 K in a few ps. VASP, in r²SCAN+rVV10 without spin, then relaxed each glass's atoms and volume at 0 K. Springs kept the hot anions from pairing. So fast a quench leaves more disorder than a real glass has, and the composition may really crystallise or unmix.", "cell": "Number 1 of 6. One cell's values scatter about the glass's.", "atoms_in_the_cell": {"Hf": 13, "O": 67, "Si": 8, "Ta": 10}, "structure": {"method": "A learned potential's quench, last relaxed in r²SCAN+rVV10 by our DFT code.", "cubic_cell_side_angstrom": 10.887, "positions_angstrom": {"Hf": [[8.79, 8.42, 8.13], [3.98, 0.84, 7.59], [3.67, 4.32, 7.23], [2.48, 0.47, 4.7], [1.36, 9.74, 8.87], [0.38, 2.99, 2.56], [0.55, 2.28, 7.49], [8.79, 2.68, 5.67], [5.69, 2.08, 4.61], [0.33, 5.46, 5.49], [0.3, 7.88, 0.56], [1.7, 8.52, 3.41], [1.2, 5.93, 8.8]], "O": [[8.2, 5.86, 10.16], [1.85, 7.5, 1.75], [2.38, 3.69, 2.09], [7.09, 8.62, 9.36], [0.33, 3.35, 0.52], [7.06, 1.65, 6.49], [4.83, 4.99, 0.97], [4.61, 8.18, 8.97], [7.93, 8.92, 3.41], [6.55, 3.96, 9.51], [2.83, 3.49, 10.46], [5.51, 10.17, 10.66], [9.17, 7.14, 1.56], [7.27, 1.07, 0.99], [9.36, 8.62, 5.47], [2.17, 1.44, 6.5], [10.68, 8.84, 2.61], [4.23, 3.46, 5.43], [9.53, 8.21, 10.02], [4.58, 2.67, 2.97], [9.19, 5.92, 4.19], [7.31, 1.21, 9.18], [10.6, 3.59, 6.1], [1.88, 2.18, 3.93], [8.44, 10.34, 7.44], [2.08, 10.43, 2.62], [5.44, 5.27, 7.38], [5.25, 2.29, 0.16], [0.02, 6.19, 7.35], [7.21, 3.48, 4.41], [5.5, 10.44, 8.0], [7.85, 9.49, 0.83], [1.41, 7.83, 9.74], [3.91, 5.4, 3.35], [9.0, 3.16, 10.09], [5.84, 10.1, 2.36], [0.77, 1.89, 9.39], [2.86, 0.11, 9.0], [4.3, 2.66, 8.06], [9.96, 4.71, 2.03], [8.06, 4.17, 6.95], [9.68, 0.85, 5.35], [2.54, 8.86, 7.48], [0.05, 5.82, 10.51], [7.03, 0.7, 4.01], [4.51, 7.65, 6.27], [0.49, 7.27, 4.47], [4.36, 0.75, 5.42], [0.81, 9.95, 0.24], [0.92, 10.05, 4.99], [1.68, 4.05, 8.09], [2.34, 5.06, 5.7], [4.75, 7.72, 3.5], [10.88, 1.05, 2.08], [6.79, 5.75, 3.1], [10.67, 8.84, 7.69], [2.13, 1.35, 0.7], [7.89, 6.81, 7.53], [3.24, 9.3, 4.64], [9.5, 3.05, 3.73], [0.99, 4.56, 3.8], [9.3, 1.93, 7.62], [5.96, 9.41, 4.99], [0.37, 0.2, 7.59], [6.16, 7.32, 0.89], [7.74, 3.89, 1.3], [3.09, 6.29, 8.06]], "Si": [[6.57, 10.5, 0.96], [1.52, 2.54, 10.62], [6.76, 10.03, 3.72], [4.63, 8.52, 4.91], [5.64, 9.41, 9.23], [3.7, 7.77, 7.69], [7.94, 1.0, 7.71], [1.18, 0.19, 1.41]], "Ta": [[7.12, 5.17, 8.11], [4.03, 3.34, 1.1], [5.28, 6.35, 2.3], [2.9, 4.01, 4.04], [7.15, 2.5, 10.57], [9.49, 4.65, 0.17], [10.34, 10.2, 6.15], [8.29, 4.45, 3.09], [9.47, 7.84, 3.73], [7.91, 7.73, 0.22]]}}, "density": {"method": "The volume that VASP's r²SCAN+rVV10 gave after the learned potential's quench.", "known_error": "It was 4% from the measured density (root mean square) in 45 oxide glasses and dense films.", "g_per_cm3": 6.98}, "thermal_conductivity": {"method": "Calculated by the harmonic theory of Allen and Feldman, in r²SCAN+rVV10 without spin, by our plane-wave PAW DFT code. That relaxed the cell's atoms again at its volume, to 0.003 eV/Å, and found its force constants by perturbation theory, at 500 eV and Γ. They were interpolated to 4×4×4 wavevectors, with the long-ranged forces of the Born charges. A mode's diffusivity sums its couplings to the others by the heat flux, and we gave that sum's delta function a Gaussian's standard deviation of 1.3 meV, which is four spacings of the lower half of the modes. The modes have Bose–Einstein statistics, and the structure is frozen at every temperature. Anharmonicity, the long free paths of sound waves, any electrons' heat and a film's interfaces are left out.", "known_error": "It usually reads low, and it failed its check on films. For about 55 bulk oxide glasses at room temperature, it gave a median 0.8 of the measured value, and 0.65 to 1.1 for eight in ten. About a quarter of those were measured as diffusivities, which we multiplied by our own heat capacities. For 19 oxide and nitride films the median was 0.8 too, but that range was 0.5 to 1.6, and it predicted the changes between one laboratory's films no better than assuming none. In–Zn and In–Ga–Zn oxides read 0.45 to 0.75, and no oxide of Hf or Zr could be checked. Other temperatures are nearly unchecked, and the cold values can be much lower still, as Si₃N₄'s was at 100 K.", "at_300_k_w_per_m_k": 0.664, "along_x_y_and_z_at_300_k_w_per_m_k": [0.646, 0.699, 0.647], "by_temperature_w_per_m_k": {"100 K": 0.322, "150 K": 0.443, "200 K": 0.537, "250 K": 0.609, "300 K": 0.664, "400 K": 0.738, "500 K": 0.782, "600 K": 0.81}}, "dielectric_response": {"method": "Perturbation theory in r²SCAN+rVV10 by our DFT code, on a shifted 2×2×2 mesh, with the ions' part from the harmonic modes at Γ. One soft mode can dominate that part in a cell.", "known_error": "These weren't themselves checked against measurements. In 356 oxide cells both constants were a median 2% above those of a method in VASP, whose static constant erred by about 25% against measured oxides. That one was 1.6 to 1.8 times too high for five of nine films with much La or Zr, and only 0.4 to 0.6 of the four highest measured constants, those of Nb₂O₅, SrTa₂O₆, LaLuO₃ and a bismuth borate.", "electronic_dielectric_constant": 3.76, "static_dielectric_constant": 13.9, "mean_born_charges_e": {"Hf": 4.96, "O": -2.26, "Si": 3.7, "Ta": 5.74}}, "run_times": ["r²SCAN+rVV10 relaxation, perturbation theory with a field and Allen–Feldman sums in our DFT code (98 atoms): 592 s on 16 vCPUs (AMD EPYC)."]}